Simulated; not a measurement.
{"formula": "Mg2IrGa", "space_group": "P6_3/mmc", "property": "optical response and colour of a metal", "method": {"name": "r²SCAN", "program": "dft", "known_error": "In our tests on 21 metals, its reflectance near 633 nm missed the measured one by 4 percentage points in the median, but by 19 to 28 in copper, TiN and AuAl₂, and in an earlier test by 38 in VN."}, "notes": ["The spectrum is that of independent particles, without local fields or spin–orbit coupling. The free electrons' damping isn't calculated, but taken as 0.1 eV. The transitions between bands are smeared by 0.1 eV, and their lifetimes, which would smooth peaks and dips, are left out.", "A reflectance is a flat surface's at normal incidence, and the colour is that of its mirror reflection in daylight. They and ε are means over polarisations. The film is free-standing and has that mean ε, and the sunlight is AM1.5G. The sphere is far smaller than the wavelength, and a value for a range is a mean over photon energy. The dip is the lowest clear local minimum from 390 to 750 nm, and its place is only rough.", "The lowest plasmon is taken as the first energy at which ε₁ rises through zero with an ε₂ under 2, or under 5 if that zero is sharp. The strongest peak of energy loss can lie far higher."], "structure": {"cell": {"a": 4.336, "c": 8.536}, "sites": [["Mg", "4f", "1/3", "2/3", 0.5823], ["Ir", "2c", "1/3", "2/3", 0.25], ["Ga", "2b", 0, 0, 0.25]], "relaxed_in": "r²SCAN", "starting_structure": "a calculated one from the Alexandria database"}, "values": {"unscreened_plasma_energy_of_free_electrons_eV": 5.29, "least_unscreened_plasma_energy_over_polarisations_eV": 4.14, "polarisation_of_plasmon_and_onset": "across c", "lowest_plasmon_eV": 3.91, "interband_onset_eV": null, "width_of_clear_window_above_plasmon_eV": 0.0, "reflectance_percent": {"450 nm": 53, "550 nm": 52, "633 nm": 44, "650 nm": 43}, "permittivity_at_633_nm": {"ε1": 1.2, "ε2": 14}, "dip_in_reflectance": {"wavelength_nm": 670, "reflectance_percent": 42}, "interband_ε2": {"0.5 eV": 62, "0.75 eV": 25, "1 eV": 16, "1.25 eV": 17, "1.5 eV": 11, "2 eV": 14, "3 eV": 7.7, "5 eV": 7.6}, "colour_CIELAB": {"L*": 77, "a*": -5, "b*": -2, "C*": 5}, "sunlight_absorbed_by_an_opaque_piece_percent": 40, "daylight_through_a_10_nm_film_percent": 30, "width_of_hyperbolic_range_eV": 0.0, "absorption_of_a_small_sphere_in_water_um2_per_um3": {"400 to 700 nm": 20, "700 to 1350 nm": 9.8}, "mean_interband_ε2_from_800_to_2500_nm": 23}, "ground_state": {"method": "r²SCAN", "program": "dft", "energy_above_hull_meV_per_atom": 0, "magnetic_order": "none"}, "notes_on_the_results": {"notes": ["The free electrons' plasma energy is 5.29 eV (5.8 across c and 4.1 along c). The plasmon is given for light polarised across c, where the crystal conducts best. With the transitions between bands, the lowest plasmon lies at 3.91 eV, where that polarisation's ε₁ rises through zero and ε₂, with the free electrons' part, is 3.4. With such a loss a zero counts only if its width is under a fifth of its energy, and this one's width is 0.51 eV. By axis, the lowest plasmons are: 3.91 eV across c and 1.63 eV along c.", "Up to 8 eV, the mean ε₂ of the transitions between bands has local peaks of 16 at 2.1 eV, 8.7 at 4.6 eV and 7.7 at 7.1 eV. For light polarised across c, the ε₂ of the transitions between bands is already over 1 at 0.3 eV, the lowest energy that is looked at, so no onset is given. It is over 1 at the plasmon, so no clear window, in which it would stay under 1, opens there.", "At 633 nm, by axis, ε is −1.1 + 18i across c and 5.7 + 5.9i along c. Depending on the polarisation, it reflects 53% across c and 27% along c, a contrast of 26 points.", "Between 0.5 and 5 eV, a small sphere of it in water absorbs with its most prominent peak at 3.75 eV, where its cross-section for each volume is 67 μm² per μm³ and ε is −1.9 + 4.0i for the polarisation that absorbs most. The sphere's plasmon needs ε₁ near −3.5 and a small ε₂.", "From 1.63 eV to 3.90 eV, ε₁ is negative for one polarisation and positive for another, and that is the widest of several such stretches. But to count as hyperbolic it has to be larger in size than ε₂ in both, and no such range is 0.05 eV wide. Within that stretch it comes nearest at 3.46 eV, where ε is −3.1 + 5.6i across c and 3.1 + 5.7i along c."]}, "run_times": {"this_property": ["r²SCAN single point with independent-particle optics (8 atoms, 500 k-points, 52 empty bands, k·p interpolation between the k-points): 6.3 min on 4 vCPUs (AMD EPYC)."]}}